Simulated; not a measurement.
{"material": "amorphous Hf₁₀Te₉₀ oxide", "nominal_atomic_percent": {"Hf": 3.33, "O": 66.67, "Te": 30.0}, "how_its_cells_were_made": "The learned potential PET-MAD-S 1.6 cooled 6 melts of about 100 atoms (starting temperature 2800 to 3100 K) at 61 to 67 K/ps, with its pressure corrected to DFT's, to 45% of their starting temperature, and then to 300 K in a few ps. VASP, in r²SCAN+rVV10 without spin, then relaxed each glass's atoms and volume at 0 K. Springs kept the hot anions from pairing. So fast a quench leaves more disorder than a real glass has, and the composition may really crystallise or unmix.", "cell": "Number 3 of 5. One cell's values scatter about the glass's.", "atoms_in_the_cell": {"Hf": 3, "O": 66, "Te": 30}, "structure": {"method": "A learned potential's quench, last relaxed in r²SCAN+rVV10 by our DFT code.", "cubic_cell_side_angstrom": 11.591, "positions_angstrom": {"Hf": [[7.51, 1.73, 8.85], [5.09, 3.35, 1.52], [9.15, 2.91, 5.83]], "O": [[3.09, 3.16, 0.76], [10.26, 0.37, 0.79], [4.68, 4.86, 3.14], [3.38, 0.94, 10.35], [10.6, 3.77, 9.88], [7.01, 3.78, 1.84], [5.45, 1.72, 0.4], [11.01, 3.86, 7.22], [9.06, 8.29, 10.89], [7.84, 10.88, 0.41], [8.25, 9.89, 5.33], [2.11, 7.21, 6.5], [0.26, 1.97, 2.27], [0.18, 5.37, 2.06], [4.47, 11.31, 7.23], [9.41, 4.09, 0.8], [2.25, 5.12, 8.2], [4.02, 7.75, 1.1], [8.55, 0.98, 5.42], [5.92, 6.09, 5.36], [4.67, 11.0, 4.04], [10.57, 3.11, 4.38], [4.99, 2.15, 3.17], [7.72, 3.24, 4.4], [7.15, 9.29, 9.46], [1.69, 0.54, 7.49], [1.75, 2.93, 6.73], [7.4, 8.08, 3.52], [2.7, 9.45, 4.97], [6.68, 7.13, 1.11], [1.8, 6.98, 3.73], [10.82, 0.18, 4.18], [8.46, 0.02, 7.84], [11.29, 6.2, 8.48], [6.02, 2.11, 7.41], [4.1, 1.77, 5.5], [2.01, 0.22, 3.6], [3.25, 9.56, 10.8], [9.78, 7.48, 4.59], [9.02, 5.19, 3.12], [3.7, 4.78, 6.05], [0.91, 9.5, 2.5], [1.82, 4.2, 4.09], [11.23, 11.32, 8.93], [0.66, 9.55, 6.99], [6.93, 3.29, 10.0], [6.65, 6.92, 7.99], [10.79, 1.47, 6.61], [5.88, 8.62, 5.84], [8.8, 1.2, 10.33], [5.28, 4.83, 0.11], [0.12, 9.88, 11.42], [7.74, 6.27, 10.34], [6.99, 0.42, 2.77], [3.38, 0.08, 1.39], [3.61, 6.78, 9.91], [10.22, 8.13, 1.58], [4.78, 8.98, 8.28], [4.22, 3.4, 9.65], [0.89, 1.55, 11.23], [1.43, 5.3, 10.76], [6.12, 0.12, 9.3], [10.58, 6.12, 11.24], [9.19, 5.09, 5.88], [8.65, 3.01, 7.79], [5.98, 9.63, 1.9]], "Te": [[3.03, 10.36, 3.13], [1.25, 10.54, 8.49], [5.27, 4.41, 4.87], [1.55, 6.49, 9.33], [8.17, 7.73, 9.17], [5.66, 4.65, 9.91], [0.44, 8.47, 1.02], [9.53, 11.24, 6.28], [8.62, 3.3, 2.59], [1.99, 5.43, 2.69], [0.41, 1.59, 4.18], [5.07, 7.41, 7.03], [5.67, 0.95, 4.4], [2.6, 2.73, 10.61], [7.73, 10.4, 2.26], [9.92, 4.82, 8.46], [1.22, 8.38, 5.35], [0.6, 0.42, 1.1], [7.9, 8.01, 5.3], [10.3, 5.65, 4.45], [8.96, 6.83, 0.56], [5.56, 7.74, 2.41], [0.42, 2.11, 7.9], [4.63, 0.08, 11.57], [9.43, 11.13, 10.84], [6.13, 10.39, 7.94], [4.48, 8.19, 10.84], [1.81, 4.89, 6.26], [11.19, 4.35, 0.18], [4.2, 1.6, 7.37]]}}, "density": {"method": "The volume that VASP's r²SCAN+rVV10 gave after the learned potential's quench.", "known_error": "It was 4% from the measured density (root mean square) in 45 oxide glasses and dense films.", "g_per_cm3": 5.78}, "thermal_conductivity": {"method": "Calculated by the harmonic theory of Allen and Feldman, in r²SCAN+rVV10 without spin, by our plane-wave PAW DFT code. That relaxed the cell's atoms again at its volume, to 0.003 eV/Å, and found its force constants by perturbation theory, at 500 eV and Γ. They were interpolated to 4×4×4 wavevectors, with the long-ranged forces of the Born charges. A mode's diffusivity sums its couplings to the others by the heat flux, and we gave that sum's delta function a Gaussian's standard deviation of 0.9 meV, which is four spacings of the lower half of the modes. The modes have Bose–Einstein statistics, and the structure is frozen at every temperature. Anharmonicity, the long free paths of sound waves, any electrons' heat and a film's interfaces are left out.", "known_error": "It usually reads low, and it failed its check on films. For about 55 bulk oxide glasses at room temperature, it gave a median 0.8 of the measured value, and 0.65 to 1.1 for eight in ten. About a quarter of those were measured as diffusivities, which we multiplied by our own heat capacities. For 19 oxide and nitride films the median was 0.8 too, but that range was 0.5 to 1.6, and it predicted the changes between one laboratory's films no better than assuming none. In–Zn and In–Ga–Zn oxides read 0.45 to 0.75, and no oxide of Hf or Zr could be checked. Other temperatures are nearly unchecked, and the cold values can be much lower still, as Si₃N₄'s was at 100 K.", "cautions": ["Some of these results are doubtful; see the notes after them."], "at_300_k_w_per_m_k": 0.497, "along_x_y_and_z_at_300_k_w_per_m_k": [0.461, 0.501, 0.529], "by_temperature_w_per_m_k": {"100 K": 0.3, "150 K": 0.376, "200 K": 0.43, "250 K": 0.469, "300 K": 0.497, "400 K": 0.534, "500 K": 0.555, "600 K": 0.568}, "notes_on_the_results": {"cautions": ["In this cell, some interpolated modes away from Γ are imaginary, and are left out."]}}, "dielectric_response": {"method": "Perturbation theory in r²SCAN+rVV10 by our DFT code, on a shifted 2×2×2 mesh, with the ions' part from the harmonic modes at Γ. One soft mode can dominate that part in a cell.", "known_error": "These weren't themselves checked against measurements. In 356 oxide cells both constants were a median 2% above those of a method in VASP, whose static constant erred by about 25% against measured oxides. That one was 1.6 to 1.8 times too high for five of nine films with much La or Zr, and only 0.4 to 0.6 of the four highest measured constants, those of Nb₂O₅, SrTa₂O₆, LaLuO₃ and a bismuth borate.", "electronic_dielectric_constant": 4.57, "static_dielectric_constant": 23.1, "mean_born_charges_e": {"Hf": 5.52, "O": -2.23, "Te": 4.36}}, "notes_on_the_results": {"remarks": ["One melt gave no relaxation. The relaxation stalled."]}, "run_times": ["r²SCAN+rVV10 relaxation, perturbation theory with a field and Allen–Feldman sums in our DFT code (99 atoms): 821 s on 16 vCPUs (AMD EPYC)."]}